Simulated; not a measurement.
{"formula": "TbCrO4", "space_group": "I4_122", "property": "magnetic ground state among collinear orders", "method": {"name": "r²SCAN+U (U = 1 eV on Cr)", "program": "our DFT code", "known_error": "On oxides and halides with a U in our tests, it told rightly whether a magnet has a net moment or is an antiferromagnet in 158 of 184, missed measured ordered moments by 0.3 μB on average, and gave an order to 10 of 11 that really have none. Its competing phases and elements may have used one too. Put on one zero, their energies agreed within 0.13 meV per atom in nine of ten, but about one magnetic run in fifty ended in another state."}, "notes": ["The moments are spins alone, and a site's is that within a sphere whose radius is about 0.4 of its atom's shortest bond.", "Tb is calculated as trivalent, with its 4f electrons held in the core, so their moment and levels are left out. Its PAW file is pslibrary's, regenerated with an added f projector that was set by agreement with VASP.", "Tb's filled 4f level can really lie above the anions' bands, and narrow the gap greatly.", "With a U, an order of the d orbitals can distort a crystal far more than it really does."], "caution": "Some of these results are doubtful; see the notes after them.", "structure": {"cell": {"a": 7.14, "c": 6.255}, "sites": [["Tb", "4a", 0, 0, 0], ["Cr", "4b", 0, 0, 0.5], ["O", "16g", 0.005, 0.6822, 0.9235]], "relaxed_in": "r²SCAN+U (U = 1 eV on Cr)", "starting_structure": "a measured one from the Crystallography Open Database"}, "values": {"magnetic_order_without_4f_moments": "ferromagnetic", "kind_of_order_is_decided_in_this_method": true, "net_moment_without_4f_moments_μB_per_formula_unit": 1.0, "magnetisation_without_4f_moments_T": 0.15, "site_moments_without_4f_moments_μB": {"Cr": 0.8}, "list_of_orders": [{"order": "parallel spins", "energy_meV_per_magnetic_atom": 0}, {"order": "spins opposed in 1/4 of the Cr–Cr pairs at 3.90 Å, 1/4 at 5.89 Å and half at 5.94 Å", "energy_meV_per_magnetic_atom": 4.0}, {"order": "spins opposed in 1/4 of the Cr–Cr pairs at 3.90 Å, 3/4 at 5.89 Å and half at 5.94 Å", "energy_meV_per_magnetic_atom": 4.6}, {"order": "spins opposed in half of the Cr–Cr pairs at 3.90 Å, half at 5.89 Å and half at 5.94 Å", "energy_meV_per_magnetic_atom": 7.3}, {"order": "spins opposed in all of the Cr–Cr pairs at 3.90 Å, all at 5.89 Å and none at 5.94 Å", "energy_meV_per_magnetic_atom": 14.4}]}, "measured": ["The measured magnetic order is ferromagnetic, at low temperature (quoted by Climent Pascual et al., Physical Review B, 2010). The calculation holds the 4f electrons of Tb in the core, and so leaves out their moments.", "A real order can be non-collinear, or repeat over a longer distance than any of the few arrangements that are calculated."], "ground_state": {"method": "r²SCAN+U", "program": "our DFT code", "energy_above_hull_meV_per_atom": 0}, "notes_on_the_results": {"notes": ["By their coarse meshes of k-points, the list's energies can be several meV off.", "The crystal's structure is within 0.1 Å of space group I4_1/amd.", "The crystal's relaxation began in space group I4_1/amd with 12 atoms in the primitive cell, and didn't keep that symmetry.", "This is the lowest state found from 13 collinear starts. The list's distances and energies, per Cr, are from rougher runs with fewer k-points, on the structure relaxed from parallel spins. With the two compared states relaxed and with the full k-points, the best other state of short period lies 4.6 meV per Cr higher. An order that turns over less often, as with two layers up and two down, lies closer to parallel spins, at +4.0 meV per Cr with the full k-points, but isn't counted as the best other state. The list leaves out further states, from +8.0 up.", "The electrons with a U may settle in several states, and this is the lowest that a search found in this cell. The orbitals with a U have less symmetry than the starting structure, and the atoms were free to follow. A run that starts from free atoms' orbitals, with high parallel spins, ends instead in a metal. That lies 5 meV per atom above the lowest state that a search of the orbitals finds, with both on a starting guess that a learned potential had relaxed and DFT hadn't.", "In our tests on oxides of tetravalent or pentavalent Cr, so narrow a gap in r²SCAN with a U was typically a quarter of HSE06's. So it may be several times too narrow, though the only one that we could set against measurement was too wide."]}}